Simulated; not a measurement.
{"material": "amorphous SiO₂/largely crystalline HfO₂ with an oxide layer of 75% In and 25% Ta", "family": "dipole layers between amorphous silica and largely crystalline hafnia", "design": {"dopant": "Ta", "codopant": "In", "share": 75}, "added_cations_1e14_per_cm2": {"In": 5.44, "Ta": 1.81}, "method": "Learned potentials made this structure. NEP89 quenched the two films, and PET-MAD relaxed them, and then, with every mass set to 25 u, melted the middle of the stack at 5000 K, held it at 3200 K for 4.5 ps, cooled it to 1400 K in 9 ps and then to 100 K, and relaxed it. r²SCAN at 500 eV (PAW, Γ point, dipole correction) then relaxed it for up to 12 steps, towards 0.12 eV/Å. Atoms tagged 0 stayed where the potentials put them, and those tagged 2 moved as one body. The undoped stacks' and crystalline oxides' values were calculated beforehand in the DFT code, with the same PAW files. A threshold shift is the vacuum step of a blank, which is the same stack with a layer of HfO₂, less this stack's.", "check_against_measurements": "This method missed its check: for six elements, differences between mean shifts were 0.32 V off, where 0.25 was allowed and predicting no change gives 0.44. That supports a large change's direction, and not its size. The other quantities are unchecked. No measured shift was compared for In.", "limits": "There is no silicon channel, gate metal or fixed charge, and the layer was put at the interface by hand. The potentials have no explicit long-range electrostatics. PET-MAD's energies favour large dipoles more than r²SCAN's do, so it probably exaggerates differences between layers. The slab's free faces can set its gap. The melt's height is fixed by an assumed volume for each oxide, which the added thickness mostly repeats.", "note": "This is one small glass. Its step scatters from glass to glass by 0.6 to 1.2 V, depending on the layer, so only the mean of many is a prediction. A state's shares are as the DFT code divides it among the atoms, and another division would give other shares.", "zero_of_the_shifts": "The blank only adds HfO₂ to HfO₂, which should shift nothing, yet its vacuum step lies 0.26 ± 0.05 V from that of the stack with no layer, for an unknown cause. So the zero of these shifts is unsure by about that much, and those from the blank were mostly more negative than the measured ones. This layer's mean shift is negative from the blank and positive from the stack with no layer, so the calculation doesn't show which way it moves a threshold.", "threshold_shift_of_all_cells_V": {"mean": -0.159, "standard_error": 0.066, "cells": 127, "mean_from_the_stack_with_no_layer": 0.106}, "r2SCAN": {"vacuum_step_hafnia_less_silica_eV": -1.595, "slab_gap_eV": 3.367, "highest_filled_state_shares": {"O": 0.95, "Si": 0.0, "Hf": 0.04, "In": 0.0, "Ta": 0.0}, "lowest_empty_state_shares": {"O": 0.53, "Si": 0.02, "Hf": 0.11, "In": 0.31, "Ta": 0.04}, "threshold_shift_V": -0.031, "largest_force_left_eV_per_angstrom": 0.065, "dopants": {"In": {"effective_coordination_number": 4.74, "oxygen_bond_angstrom": 2.13, "share_of_its_oxygens_on_Si": 0.36, "share_of_its_oxygens_on_Hf": 0.68}, "Ta": {"effective_coordination_number": 5.1, "oxygen_bond_angstrom": 1.971, "share_of_its_oxygens_on_Si": 0.0, "share_of_its_oxygens_on_Hf": 0.7}}, "Si_O_Si_bridges": 43, "oxygens_on_one_Si": 11, "O_O_bonds": 0}, "structure_from_the_learned_potentials": {"cell_angstrom": [10.5, 10.5, 29.0], "elements": "O O O Si O Si Si Si O O O O O O Si O Si Si O O O O O O Si O Si O O Si Si Si O Si O O O Si Si O O O O O O O O Si O O O Si O Si O O O O O O Si O Si O Si O Si O Si O Si O O O O O O O Hf O O O O O O Hf Hf Hf O Hf O Hf O O Hf O O O O O O O O O O Hf O O Hf O O O O Hf O Hf Hf O O O O Hf O Hf O O Hf O O O Hf Hf O O Hf Hf Hf Hf O Hf Hf O O Hf O O O In O O In In In In O O In O O O Ta O O Ta O O", "tags": "1010001111111110011110001100010101011111001110111010111000000010011100001121121121221222111112221212112112221122111122222121122111112122222122211111111111111111111111", "positions_angstrom": [[5.31, 7.384, 11.282], [4.009, 0.845, 5.663], [1.717, 1.803, 11.724], [4.506, 9.771, 5.778], [3.148, 3.468, 6.13], [2.521, 4.906, 6.726], [3.324, 5.063, 9.695], [9.327, 2.936, 9.118], [3.544, 9.327, 11.908], [1.076, 8.214, 9.924], [9.333, 1.849, 12.863], [8.428, 7.365, 12.357], [2.423, 6.163, 10.474], [6.377, 9.702, 15.569], [5.26, 2.386, 12.119], [4.399, 2.02, 8.023], [7.486, 9.611, 5.969], [4.677, 1.132, 9.452], [4.094, 1.378, 12.632], [3.296, 0.66, 10.198], [5.836, 8.953, 13.187], [7.993, 0.663, 5.828], [10.472, 0.589, 6.212], [8.596, 8.468, 5.555], [4.624, 8.241, 12.424], [7.442, 6.217, 10.206], [9.773, 7.464, 6.111], [3.448, 8.718, 5.066], [9.188, 4.302, 8.24], [2.968, 0.481, 11.842], [3.411, 1.947, 6.725], [8.716, 7.058, 10.814], [0.634, 7.739, 5.221], [1.263, 3.032, 10.781], [2.069, 1.305, 7.384], [10.251, 0.528, 14.81], [1.03, 7.295, 12.46], [7.02, 9.016, 14.261], [1.06, 6.934, 10.915], [8.527, 3.016, 10.538], [2.666, 6.396, 6.018], [0.243, 10.16, 8.608], [8.964, 8.438, 9.931], [2.649, 3.71, 10.29], [0.18, 3.764, 11.814], [9.349, 5.873, 6.038], [5.649, 10.269, 9.392], [8.826, 0.912, 14.102], [1.966, 0.09, 13.188], [8.902, 1.745, 8.106], [5.391, 2.19, 10.502], [9.834, 4.478, 6.752], [4.906, 5.212, 10.035], [9.111, 3.267, 12.045], [0.398, 2.684, 9.473], [1.863, 9.152, 6.907], [10.144, 7.732, 7.688], [6.03, 9.548, 5.196], [9.42, 3.087, 5.946], [0.948, 4.583, 6.9], [9.185, 1.55, 6.506], [3.348, 5.159, 8.084], [5.864, 6.516, 10.058], [7.209, 9.273, 7.532], [2.166, 7.961, 5.792], [8.22, 4.283, 12.966], [10.311, 8.656, 9.022], [10.111, 6.195, 10.605], [1.078, 0.036, 7.268], [4.611, 9.432, 7.375], [5.838, 8.989, 8.33], [5.655, 7.423, 8.718], [5.521, 5.385, 14.934], [3.587, 4.332, 20.545], [1.812, 4.316, 23.881], [3.725, 7.285, 13.433], [3.239, 8.426, 19.151], [4.251, 0.807, 23.931], [5.938, 0.919, 16.401], [1.967, 4.114, 14.11], [1.847, 2.569, 21.924], [0.496, 0.866, 20.247], [1.811, 0.816, 23.878], [7.064, 7.81, 23.882], [8.62, 3.052, 19.064], [5.688, 4.31, 22.408], [0.44, 4.312, 22.406], [8.357, 6.059, 23.506], [6.269, 4.422, 20.233], [2.25, 7.763, 17.328], [4.968, 3.895, 12.778], [6.825, 6.289, 19.516], [3.976, 7.435, 16.458], [4.254, 4.309, 23.932], [5.688, 0.808, 22.409], [9.501, 0.812, 23.934], [0.361, 4.477, 20.182], [1.849, 9.56, 21.924], [3.309, 0.375, 19.996], [9.504, 4.311, 23.931], [10.204, 1.5, 17.502], [0.582, 7.751, 20.162], [9.82, 2.563, 22.116], [2.621, 4.891, 16.377], [6.165, 5.616, 17.798], [8.355, 9.558, 23.507], [9.825, 9.564, 22.118], [4.572, 2.558, 22.118], [6.515, 3.629, 14.385], [10.336, 4.284, 17.592], [7.098, 6.061, 21.922], [9.823, 6.061, 22.112], [1.206, 9.547, 17.956], [3.372, 2.506, 20.068], [8.784, 6.396, 19.208], [5.877, 7.033, 16.483], [8.354, 2.56, 23.508], [4.573, 9.558, 22.116], [7.1, 9.555, 21.925], [7.063, 4.313, 23.878], [1.813, 7.809, 23.875], [8.795, 2.96, 16.804], [1.849, 6.057, 21.919], [5.038, 9.534, 19.281], [7.922, 4.389, 15.683], [4.574, 6.058, 22.115], [0.437, 0.814, 22.408], [0.439, 6.696, 17.234], [2.319, 1.587, 15.857], [4.774, 2.708, 18.597], [1.703, 9.715, 19.871], [0.096, 2.615, 19.236], [9.505, 7.809, 23.928], [5.914, 0.785, 20.223], [0.44, 7.81, 22.403], [5.692, 7.808, 22.408], [3.104, 6.058, 23.504], [3.103, 2.56, 23.507], [4.253, 7.808, 23.932], [6.685, 2.57, 19.546], [3.105, 9.557, 23.506], [7.097, 2.559, 21.925], [7.06, 0.809, 23.878], [0.948, 0.29, 16.381], [2.159, 6.151, 18.731], [5.137, 2.584, 15.59], [10.403, 3.186, 15.314], [8.66, 6.127, 13.953], [0.007, 6.062, 14.763], [8.196, 9.98, 13.704], [3.441, 6.324, 20.255], [3.706, 5.209, 13.939], [3.471, 3.068, 16.931], [1.954, 8.584, 13.648], [4.73, 0.014, 17.615], [7.901, 1.734, 15.202], [1.361, 2.101, 13.868], [6.281, 8.212, 18.146], [7.383, 7.539, 14.933], [6.598, 2.102, 12.977], [0.155, 6.12, 19.088], [7.158, 1.834, 17.634], [5.379, 7.564, 20.341], [0.77, 4.799, 15.856], [2.039, 2.688, 18.602], [1.644, 8.904, 15.638]]}, "structure_after_r2SCAN": {"cell_angstrom": [10.5, 10.5, 29.0], "elements": "O O O Si O Si Si Si O O O O O O Si O Si Si O O O O O O Si O Si O O Si Si Si O Si O O O Si Si O O O O O O O O Si O O O Si O Si O O O O O O Si O Si O Si O Si O Si O Si O O O O O O O Hf O O O O O O Hf Hf Hf O Hf O Hf O O Hf O O O O O O O O O O Hf O O Hf O O O O Hf O Hf Hf O O O O Hf O Hf O O Hf O O O Hf Hf O O Hf Hf Hf Hf O Hf Hf O O Hf O O O In O O In In In In O O In O O O Ta O O Ta O O", "tags": "1010001111111110011110001100010101011111001110111010111000000010011100001121121121221222111112221212112112221122111122222121122111112122222122211111111111111111111111", "positions_angstrom": [[5.62, 7.297, 11.289], [4.009, 0.845, 5.663], [1.921, 1.744, 11.645], [4.506, 9.771, 5.778], [3.148, 3.468, 6.13], [2.521, 4.906, 6.726], [3.447, 5.031, 9.678], [9.42, 2.923, 9.088], [3.925, 9.3, 11.909], [1.219, 8.143, 9.782], [9.691, 1.723, 12.754], [8.546, 7.137, 12.278], [2.568, 6.112, 10.502], [6.984, 9.647, 15.495], [5.516, 2.337, 12.073], [4.399, 2.02, 8.023], [7.486, 9.611, 5.969], [4.777, 1.131, 9.412], [4.291, 1.389, 12.594], [3.436, 0.577, 10.162], [6.166, 8.777, 13.263], [7.993, 0.663, 5.828], [10.472, 0.589, 6.212], [8.596, 8.468, 5.555], [4.946, 8.161, 12.429], [7.594, 6.158, 10.016], [9.773, 7.464, 6.111], [3.448, 8.718, 5.066], [9.188, 4.302, 8.24], [3.221, 0.412, 11.802], [3.411, 1.947, 6.725], [8.849, 6.947, 10.72], [0.634, 7.739, 5.221], [1.44, 2.954, 10.687], [2.069, 1.305, 7.384], [10.626, 0.381, 14.76], [1.078, 7.349, 12.338], [7.485, 8.894, 14.165], [1.186, 6.897, 10.814], [8.689, 2.952, 10.536], [2.666, 6.396, 6.018], [0.243, 10.16, 8.608], [9.096, 8.399, 9.977], [2.816, 3.642, 10.211], [0.413, 3.727, 11.732], [9.349, 5.873, 6.038], [5.737, 10.272, 9.368], [9.242, 0.758, 13.984], [2.204, -0.013, 13.085], [8.902, 1.745, 8.106], [5.526, 2.172, 10.447], [9.834, 4.478, 6.752], [5.034, 5.175, 9.972], [9.394, 3.144, 11.987], [0.509, 2.664, 9.396], [1.863, 9.152, 6.907], [10.144, 7.732, 7.688], [6.03, 9.548, 5.196], [9.42, 3.087, 5.946], [0.948, 4.583, 6.9], [9.185, 1.55, 6.506], [3.348, 5.159, 8.084], [6.011, 6.465, 9.985], [7.209, 9.273, 7.532], [2.166, 7.961, 5.792], [8.561, 4.161, 12.941], [10.387, 8.638, 9.009], [10.262, 6.121, 10.486], [1.078, 0.036, 7.268], [4.611, 9.432, 7.375], [5.838, 8.989, 8.33], [5.655, 7.423, 8.718], [6.062, 5.316, 14.837], [4.294, 4.201, 20.416], [2.588, 4.183, 23.732], [3.98, 7.183, 13.35], [3.945, 8.3, 19.028], [5.027, 0.674, 23.782], [6.518, 0.842, 16.322], [2.387, 4.074, 13.965], [2.623, 2.436, 21.776], [1.23, 0.751, 20.106], [2.587, 0.683, 23.729], [7.84, 7.677, 23.733], [9.28, 2.972, 18.91], [6.465, 4.177, 22.259], [1.216, 4.18, 22.257], [9.133, 5.926, 23.357], [6.976, 4.294, 20.11], [2.907, 7.678, 17.191], [5.332, 3.844, 12.755], [7.546, 6.159, 19.372], [4.626, 7.366, 16.332], [5.03, 4.176, 23.783], [6.464, 0.675, 22.26], [10.277, 0.679, 23.785], [1.078, 4.336, 20.025], [2.625, 9.428, 21.775], [4.042, 0.258, 19.896], [10.28, 4.178, 23.782], [10.821, 1.381, 17.383], [1.31, 7.618, 20.007], [10.596, 2.431, 21.967], [3.228, 4.822, 16.156], [6.771, 5.482, 17.715], [9.131, 9.426, 23.358], [10.601, 9.431, 21.969], [5.348, 2.426, 21.969], [6.963, 3.527, 14.282], [11.001, 4.148, 17.426], [7.875, 5.928, 21.773], [10.599, 5.928, 21.963], [1.939, 9.492, 17.818], [4.057, 2.378, 19.928], [9.502, 6.256, 19.045], [6.506, 6.904, 16.394], [9.13, 2.428, 23.36], [5.349, 9.425, 21.967], [7.876, 9.422, 21.776], [7.839, 4.18, 23.729], [2.589, 7.676, 23.726], [9.384, 2.856, 16.652], [2.626, 5.924, 21.77], [5.753, 9.409, 19.167], [8.417, 4.272, 15.615], [5.35, 5.926, 21.966], [1.214, 0.681, 22.259], [1.129, 6.556, 17.08], [2.786, 1.507, 15.693], [5.452, 2.564, 18.457], [2.439, 9.6, 19.729], [0.737, 2.471, 19.083], [10.281, 7.676, 23.779], [6.664, 0.636, 20.082], [1.216, 7.677, 22.254], [6.468, 7.675, 22.26], [3.88, 5.925, 23.355], [3.879, 2.427, 23.358], [5.029, 7.675, 23.783], [7.367, 2.442, 19.401], [3.881, 9.424, 23.357], [7.873, 2.426, 21.776], [7.836, 0.676, 23.729], [1.48, 0.148, 16.217], [2.87, 6.028, 18.57], [5.635, 2.473, 15.528], [10.892, 3.113, 15.146], [9.119, 6.007, 13.855], [0.466, 5.997, 14.662], [8.607, 9.853, 13.493], [4.186, 6.182, 20.084], [4.169, 5.158, 13.966], [4.001, 2.958, 16.8], [2.224, 8.461, 13.507], [5.357, -0.142, 17.524], [8.336, 1.641, 15.049], [1.755, 2.06, 13.758], [6.998, 8.084, 18.02], [7.935, 7.46, 14.875], [6.88, 1.991, 12.863], [0.877, 5.979, 18.944], [7.823, 1.679, 17.519], [6.104, 7.427, 20.202], [1.328, 4.732, 15.676], [2.703, 2.572, 18.47], [2.18, 8.767, 15.511]]}, "run_times": ["melt and quench of 2 cells with the learned potential PET-MAD, 64 runs (166 atoms): 2,047 to 6,101 s each on 4 vCPUs (AMD EPYC, Intel Xeon).", "r²SCAN relaxation, 128 runs (166 atoms): 127 to 1,337 s each on 16 vCPUs (AMD EPYC, Intel Xeon).", "HSE06 single point, 4 runs (166 atoms): 655 to 1,292 s each on 16 vCPUs (AMD EPYC, Intel Xeon)."]}